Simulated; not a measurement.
{"formula": "MgTi2O5", "space_group": "Cmcm", "property": "the elastic constants, and the bulk, shear and Young's moduli", "method": {"name": "small strains, starting from the crystal as relaxed in optB86b-vdW", "program": "VASP 6.6.1", "run_in": "optB86b-vdW", "as_run": ["VASP strained the relaxed crystal, in optB86b-vdW."], "in_general": "The cell is strained slightly along each independent direction, its atoms are relaxed, and the elastic constants are read from the stresses, in the ground state's own method and magnetic order. The moduli are Hill's means for a dense polycrystal at 0 K. They say how a perfect crystal gives at first, and nothing of when it yields or breaks. Our DFT code, VASP or ABINIT gives the forces and stresses, and our own scripts fit the constants to them. Outside our DFT code they also relax the atoms, and they correct VASP's stress for its cutoff.", "caveats": ["Real samples have Mg and Ti partly exchanged. This is the fully ordered structure."]}, "notes": ["VASP strained the relaxed crystal, in optB86b-vdW."], "structure": {"cell": {"a": 3.737, "b": 9.749, "c": 10.043}, "sites": [["Mg", "4c", 0, 0.1966, 0.25], ["Ti", "8f", 0, 0.1326, 0.567], ["O", "4c", 0, 0.7834, 0.25], ["O", "8f", 0, 0.0465, 0.1133], ["O", "8f", 0, 0.3143, 0.0618]], "relaxed_in": "optB86b-vdW", "starting_structure": "a calculated one from the Materials Project"}, "values": {"bulk_modulus_in_GPa": 168, "shear_modulus_in_GPa": 73, "Young's_modulus_in_GPa": 192}, "notes_on_the_results": {"notes": ["Elastic constants in GPa (atoms relaxed under strains of about 1%, x along a and y in the plane of a and b): C₁₁ = 314, C₁₂ = 152, C₁₃ = 106, C₂₂ = 275, C₂₃ = 89.6, C₃₃ = 252, C₄₄ = 77.5, C₅₅ = 81.6, C₆₆ = 51.2.", "A polycrystal, by Hill's mean: bulk modulus 168 GPa, shear modulus 73.3 GPa, Young's modulus 192 GPa, Poisson's ratio 0.31."]}, "run_times": {"this_calculation": ["The learned potential PET-OMat, finite-difference Hessian to precondition DFT's relaxation, 7 runs (16 atoms): 9 to 13 s each on 4 vCPUs (Intel Xeon), summing to 76 s.", "VASP, optB86b-vdW relaxation in a fixed cell for the elastic constants, 7 runs (16 atoms, 108 k-points): from 97 s (2 steps) to 5.2 min (3 steps) on 32 vCPUs, summing to 26 min.", "Together these used 14 vCPU-hours."]}}